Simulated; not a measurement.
{"formula": "ThSiO4", "space_group": "I4_1/amd", "property": "large polarons", "method": {"name": "r²SCAN, by Fröhlich's model and Feynman's solution of it, from the band masses, the Born charges and the vibrations at Γ", "program": "dft", "known_error": "In our tests on six simple semiconductors and halides, the electrons' coupling lay within 20% of the value that follows from measurements in five (listed by Devreese, arXiv:cond-mat/0004497) and was half of it in CuCl (whose measured phonon we took from memory), and holes, edges of d or f bands and compounds of Pb, Bi or Po weren't tested."}, "notes": ["Spin–orbit coupling is left out. Where an edge is made of the levels of Th, other than s levels, it can change that carrier's mass severalfold, and the other values change with the mass.", "Masses are in electron masses, at the polar phonons' energy from each band edge, and α is the Fröhlich coupling. The model leaves out short-range forces, which can trap a carrier whatever its α.", "Here k is in the reciprocal vectors of the cell that is given.", "The remaining notes are on the crystal's structure and ground state.", "The gap in r²SCAN is typically 20 to 30% too narrow, by our tests."], "structure": {"origin_choice": 2, "cell": {"a": 7.151, "c": 6.328}, "sites": [["Th", "4a", 0, 0.75, 0.125], ["Si", "4b", 0, 0.25, 0.375], ["O", "16h", 0, 0.0738, 0.2098]], "relaxed_in": "r²SCAN", "starting_structure": "a measured one from the Crystallography Open Database"}, "values": {"electron_frohlich_coupling": null, "electron_polaron_binding_meV": null, "electron_polaron_mass_m_e": null, "hole_frohlich_coupling": 4.14, "hole_polaron_binding_meV": 303, "hole_polaron_mass_m_e": null, "mean_longitudinal_polar_phonon_meV": 69}, "ground_state": {"method": "r²SCAN", "program": "dft", "energy_above_hull_meV_per_atom": 0, "magnetic_order": "none"}, "notes_on_the_results": {"notes": ["ε∞ is 3.51 and ε₀ is 12.5, and 1/ε∞ − 1/ε₀, as a mean over directions, is 0.205. The longitudinal polar modes that screen most lie between 36 and 126 meV. One mean stands for them only roughly.", "Electrons, at Γ: the conductivity mass is 2.1, and α uses ⟨√m⟩² = 1.8. Summed over the polar modes, α is 4.01, and with a mean phonon of 68 meV the length √(ħ/2mω) is 5.6 Å. The polaron is bound by 291 meV, and its mass is 5.6. So heavy a carrier, with so short a length, may really be a small polaron, which this model doesn't describe. None of these numbers for the electrons counts as a value, since in r²SCAN another valley at a point near k = (0, 0, 0.61), or a flat stretch of the band, lies within 0.05 eV of their edge, and the model leaves that out.", "Holes, at the zone-boundary point k = (0.5, 0, 0.5): the conductivity mass is 1.5, and α uses ⟨√m⟩² = 1.9. Summed over the polar modes, α is 4.14, and with a mean phonon of 69 meV the length √(ħ/2mω) is 5.3 Å. The polaron is bound by 303 meV, and its mass is 6.4. With the band's anisotropy, the coupling adds to the polaron's mass, to first order, as α = 6.07 would in a round band. By direction and band, the masses run from about 0.55 to 9.8 or more, so one mass stands for them only roughly. The polaron's mass counts as no value, since at so strong a coupling it rises steeply with any error in α, and the carrier may trap itself. Another valley at a point near k = (0, 0, 0.17), 0.06 eV further from the gap, is left out.", "Each band within 0.12 eV of an edge is calculated out to 0.4 Å⁻¹ from it, and interpolated smoothly between the calculated directions. The conductivity mass is from the carriers' mean squared speed in those bands, by Boltzmann's weights. Their kT is set to two fifths of the phonons' energy, so that a parabolic band's current would be carried at that energy.", "For the coupling and the range of masses, a band is taken as a parabola in each direction, which understates α and the polaron's mass where it flattens further out. Where it doesn't reach the phonons' energy, the parabola is fitted where it comes nearest to that, and is rough. In the coupling, a split-off band counts by its Boltzmann factor at 300 K, or is left out if it's over 0.04 eV away and flat in some direction. A polaron's mass is the conductivity mass times the factor that Feynman's whole solution gives for the ellipsoid that best fits its band."]}, "run_times": {"this_property": ["r²SCAN DFPT Γ-point phonons, permittivity and Born charges with their ground state (12 atoms, 4×4×4 k-mesh, further k-points of its own for the field's response): 2.1 min on 4 vCPUs (AMD EPYC 7R43).", "r²SCAN single point with band energies, 7 runs (12 atoms, 4×4×4 k-mesh): from 6 s (bands at 1 k-point) to 13 s (bands at 105 k-points) on 4 vCPUs (AMD EPYC), summing to 58 s.", "Together these used 12 vCPU-minutes."]}}